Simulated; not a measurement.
{"formula": "Be2SnGeAs4", "space_group": "I-4", "property": "large polarons", "method": {"name": "r²SCAN, by Fröhlich's model and Feynman's solution of it, from the band masses, the Born charges and the vibrations at Γ", "program": "dft", "known_error": "In our tests on six simple semiconductors and halides, the electrons' coupling lay within 20% of the value that follows from measurements in five (listed by Devreese, arXiv:cond-mat/0004497) and was half of it in CuCl (whose measured phonon we took from memory), and holes, edges of d or f bands and compounds of Pb, Bi or Po weren't tested."}, "notes": ["Spin–orbit coupling is left out. Where an edge is made of the levels of Sn or As, other than s levels, it can change that carrier's mass severalfold, and the other values change with the mass.", "Masses are in electron masses, at the polar phonons' energy from each band edge, and α is the Fröhlich coupling. The model leaves out short-range forces, which can trap a carrier whatever its α.", "Here k is in the reciprocal vectors of the cell that is given.", "The remaining notes are on the crystal's structure and ground state.", "With spin–orbit coupling a gap in r²SCAN is usually too narrow, so it needn't be nearer the real one than the gap without."], "caution": "Some of these results are doubtful; see the notes after them.", "structure": {"cell": {"a": 5.509, "c": 11.079}, "sites": [["Be", "2a", 0, 0, 0], ["Be", "2c", 0, 0.5, 0.25], ["Sn", "2b", 0, 0, 0.5], ["Ge", "2d", 0, 0.5, 0.75], ["As", "8g", 0.21, 0.2363, 0.1298]], "relaxed_in": "r²SCAN", "starting_structure": "a calculated one from the Open Quantum Materials Database"}, "values": {"electron_frohlich_coupling": null, "electron_polaron_binding_meV": null, "electron_polaron_mass_m_e": null, "hole_frohlich_coupling": 0.116, "hole_polaron_binding_meV": 3.8, "hole_polaron_mass_m_e": 0.27, "mean_longitudinal_polar_phonon_meV": 33}, "ground_state": {"method": "r²SCAN", "program": "dft", "energy_above_hull_meV_per_atom": 11, "magnetic_order": "none"}, "notes_on_the_results": {"notes": ["ε∞ is 11.37 and ε₀ is 12.8, and 1/ε∞ − 1/ε₀, as a mean over directions, is 0.0101. The longitudinal polar modes that screen most lie between 15 and 63 meV. One mean stands for them only roughly.", "Electrons, at a point near k = (0, 0, 0.83): the conductivity mass is 0.32, and α uses ⟨√m⟩² = 0.34. Summed over the polar modes, α is 0.13, and with a mean phonon of 32 meV the length √(ħ/2mω) is 18.6 Å. The polaron is bound by 4.1 meV, and its mass is 0.33. None of these numbers for the electrons counts as a value, since in r²SCAN another valley at the zone-boundary point k = (0.5, 0.5, 0), or a flat stretch of the band, lies within 0.05 eV of their edge, and the model leaves that out.", "Holes, at Γ: the conductivity mass is 0.26, and α uses ⟨√m⟩² = 0.29, over 2 bands. Summed over the polar modes, α is 0.12, and with a mean phonon of 33 meV the length √(ħ/2mω) is 20.0 Å. The polaron is bound by 3.8 meV, and its mass is 0.27. By direction and band, the masses run from about 0.079 to 1.4 or more, so one mass stands for them only roughly.", "With so narrow a calculated gap, ε∞ and a light band's mass can be far off, and the polarons' values with them.", "The remaining notes are on the crystal's structure and ground state.", "At its size, the gap in r²SCAN is typically 20 to 40% too narrow, by our tests, and can be under half the real one."]}, "run_times": {"this_property": ["r²SCAN DFPT Γ-point phonons, permittivity and Born charges with their ground state (8 atoms, 128 k-points, 432-point k-mesh for the density and further k-points of its own for the field's response): 59 s on 16 vCPUs (AMD EPYC).", "r²SCAN single point with band energies, 5 runs (8 atoms, 128 k-points): from 7 s (bands at 5 k-points) to 27 s (bands at 98 k-points) on 4 vCPUs (AMD EPYC), summing to 75 s.", "Together these used 21 vCPU-minutes."]}}